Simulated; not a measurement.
{"formula": "Au3In2Ge", "space_group": "Cmc2_1", "property": "plasma frequency and Fermi velocity", "method": {"name": "r²SCAN", "program": "The DFT code and BoltzTraP2 26.3.1", "known_error": "In our tests on 28 metals, its plasma frequencies missed the measured ones by 13% in the median and were mostly too high, most of all in the magnets Fe and FeSn, at 1.7 and 2.6 times the measured."}, "notes": ["BoltzTraP2 interpolated the bands from 7250 irreducible k-points. The sums over the Fermi surface are at 300 K, without spin–orbit coupling. The plasma frequency is Drude's, unscreened. All electrons are taken to have one mean free path λ, which isn't calculated. Correlations that make electrons heavier are left out."], "values": {"plasma_frequency_eV": 6.2, "rms_fermi_velocity_1e5_m_per_s": 9.33, "resistivity_times_mean_free_path_1e-16_ohm_m2": 12.6, "lowest_plasma_frequency_eV": 5.6, "highest_plasma_frequency_eV": 6.68, "resistivity_times_mean_free_path_along_best_axis_1e-16_ohm_m2": 11.0, "resistivity_times_mean_free_path_along_worst_axis_1e-16_ohm_m2": 14.9}, "structure": {"cell": {"a": 15.908, "b": 5.654, "c": 5.61}, "sites": [["Au", "4a", 0, 0.2307, 0], ["Au", "8b", 0.1448, 0.2259, 0.3451], ["In", "8b", 0.1777, 0.2717, 0.8461], ["Ge", "4a", 0, 0.3007, 0.537]], "relaxed_in": "r²SCAN", "starting_structure": "a calculated one from the Alexandria database"}, "ground_state": {"method": "r²SCAN", "program": "dft", "energy_above_hull_meV_per_atom": 94, "magnetic_order": "none"}, "notes_on_the_results": {"notes": ["The plasma frequency is 6.68 eV along a, 6.25 along b and 5.60 along c, with a root mean square of 6.20. On their own k-mesh, these sums have 0.35 states per eV and atom at the Fermi level.", "The resistivity times λ is 11.0 × 10⁻¹⁶ Ω m² along a, 12.6 along b and 14.9 along c, with a harmonic mean of 12.6."]}, "run_times": {"this_property": ["r²SCAN single point with band energies, 21 runs (12 atoms, 200 k-points): from 18 s (bands at 62 k-points) to 2.4 min (bands at 906 k-points) on 16 vCPUs, summing to 24 min.", "BoltzTraP2, band interpolation and Boltzmann transport, 5 runs (12 atoms, 7 bands): from 8 s (62 irreducible k-points) to 54 s (2,508 irreducible k-points) on 4 vCPUs (AMD EPYC), summing to 1.8 min.", "BoltzTraP2, band interpolation and Boltzmann transport (12 atoms, 7 bands, 7,250 irreducible k-points): 3.1 min on 32 vCPUs (Intel Xeon).", "Together these used 8.1 vCPU-hours."]}}